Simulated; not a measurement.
{"formula": "RbNaUBr6", "space_group": "P-31c", "property": "magnetic ordering temperature, exchange couplings and magnons", "method": {"name": "r²SCAN+U (U = 1 eV on uranium) fit to collinear orders' energies, with a classical Monte Carlo", "program": "The DFT code and UppASD 6.0.2", "known_error": "Our tests had too few crystals with such spins to give its error."}, "notes": ["These values belong to the calculated collinear order, which may well not be the real one, and another order would have others.", "The couplings are from the energies of collinear orders, with the relaxed crystal held. 9 runs were made, in cells of up to 36 atoms. The k-meshes have 9 to 18 points.", "The remaining notes are on the crystal's structure and ground state.", "The ground state's moments on uranium are the spins alone, without the orbital moments that spin–orbit coupling brings. The real moments on uranium, and their order, may be quite different, or they may vanish.", "In our tests on UO₂, CeO₂ and CeF₃, the gap in r²SCAN+U was about 1 to 3 eV too narrow (against the measured gaps in Chen and Kaltsoyannis, J. Phys. Chem. C 126, 11426, 2022; Lukens et al., Chemical Science, 2023; and Itoh et al., Journal of Luminescence, 2009).", "With spin–orbit coupling a gap in r²SCAN+U is usually too narrow, so it needn't be nearer the real one than the gap without.", "r²SCAN+U can choose the wrong magnetic order, or give one to a crystal that really has none."], "caution": "Some of these results are doubtful; see the notes after them.", "values": {"curie_temperature_K": null}, "structure": {"cell": {"a": 7.469, "c": 14.876}, "sites": [["Rb", "2b", 0, 0, 0], ["Na", "2c", "1/3", "2/3", 0.25], ["U", "2d", "2/3", "1/3", 0.25], ["Br", "12i", 0.0175, 0.3767, 0.6399]], "relaxed_in": "r²SCAN+U (U = 1 eV on uranium)", "starting_structure": "a calculated one from the Alexandria database"}, "ground_state": {"method": "r²SCAN+U", "program": "dft", "energy_above_hull_meV_per_atom": 11, "magnetic_order": "ferromagnetic", "kind_of_order_is_decided_in_this_method": false}, "notes_on_the_results": {"notes": ["The fit is too poor for any of the figures below to be given as a value. Such a misfit comes from couplings of more than two spins, from orbitals that are filled differently in different orders, or from longer couplings than could be fitted.", "They are fitted to E = −Σ J e·e over pairs of unit vectors, so a positive J favours parallel spins. There are 2 couplings, out to 8.6 Å, which take in those of longer bonds. The fit misses the energies by 0.00 meV per spin, where those energies span 0.02 meV per spin. The spins are U 2.0 μB, by the orders' net moments. Spin–orbit coupling is left out, and the functional describes the f moments of U badly, so what follows may be far from the truth.", "No coupling reaches 0.01 meV, so its spins are as good as free, and there are no values.", "The remaining notes are on the crystal's structure and ground state.", "The magnetic order is undecided, since the lowest states are too close to rank with confidence. The spins lie 7.5 Å or more apart and hardly couple, so they would be paramagnetic at all but the lowest temperatures."]}, "run_times": {"this_property": ["r²SCAN+U single point, 2 runs (18 atoms, 18 k-points, spin-polarised): 73 to 97 s each on 4 vCPUs (Intel Xeon).", "r²SCAN+U single point, 7 runs (36 atoms, spin-polarised): from 21 s (12 k-points) to 68 s (9 k-points) on 16 vCPUs, summing to 6.4 min.", "Together these used 1.9 vCPU-hours."]}}